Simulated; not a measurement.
{"series": "CH3CH(CH3)OH* → CH3CH(CH3)O* + H* on Mo(110)", "what_changes": "the layer that covers the face", "about": "These values are gathered from the members' own records, and the series may have further members that aren't given here. A pair of members is compared in the methods that have both. The methods disagree on it if two put it in opposite orders, each by more than any stated margin, and it's otherwise too close to tell if one is within that margin. Signs are counted likewise. A percentage is null where the mean size is within the margin. Agreement between methods doesn't show that they're right.", "quantities": [{"quantity": "the top above the free molecule, in eV", "methods_and_checks": ["Plane-wave PAW DFT. rev-vdW-DF2 made the structures and vibrations, from starts that learned potentials proposed, and r²SCAN+rVV10, optB88-vdW and RPBE are single points on those structures. optB88-vdW is close kin to rev-vdW-DF2, so their agreement shows little. RPBE has no dispersion, so it binds large fragments too weakly, to the slab and to each other. A star marks what is adsorbed. Energies are electronic, with no zero-point energy unless they say so. PET-MAD ran with D3 dispersion. A covered cell keeps its whole layer, and no barrier to getting through that is counted. Against 15 barriers of small molecules on Ru, Rh, Ir and NiAl, derived from measurements (three are those of functionals that match molecular beams, one of them RPBE), the mean absolute error was 0.41 eV (46% of the mean size) in rev-vdW-DF2, 0.50 (55%) in r²SCAN+rVV10, 0.35 (39%) in optB88-vdW and 0.16 (18%) in RPBE. On average rev-vdW-DF2 put the 7 from the gas 0.56 eV (77%) too low, the 5 splittings on the surface 0.29 eV (31%) too low and the 3 recombinations 0.28 eV (22%) too high. In rev-vdW-DF2, 29 differences between them of over 0.2 eV (0.87 on average) were 58% off, and 86% had the right sign. So rev-vdW-DF2 missed our pass mark (0.2 eV and 25%, with differences under 50% off and 85% right in sign). RPBE met it. Trends between faces are barely tested. No measured case had a halogen, a precursor or a large ligand, or was on Mo or a silicide. That check is of clean faces. Among spectators only two values were checked, water's binding among O on Ru and CO's barrier to burning among O on Rh (with 0.44 of a layer, against the measured 0.5), and the mean absolute error was 0.18 eV (20% of the mean size) in rev-vdW-DF2, 0.33 (37%) in r²SCAN+rVV10, 0.18 (21%) in optB88-vdW and 0.27 (30%) in RPBE. These are too few for a pass."], "members": [{"member": "none", "rev-vdW-DF2": -0.75, "r²SCAN+rVV10": -0.9, "optB88-vdW": -0.78, "RPBE": 0.24}, {"member": "PhMe*, 2 in the cell, or 1.1 a nm² (PhMe is toluene, C7H8)", "note": "Its own record lists doubts.", "rev-vdW-DF2": -0.67, "r²SCAN+rVV10": -0.81, "optB88-vdW": -0.71, "RPBE": 0.36}, {"member": "C6H6*, 3 in the cell, or 1.7 a nm² (C6H6 is benzene, C6H6)", "note": "Its own record lists doubts.", "rev-vdW-DF2": -0.67, "r²SCAN+rVV10": -0.8, "optB88-vdW": -0.73, "RPBE": 0.56}, {"member": "PhEt*, 3 in the cell, or 1.7 a nm² (PhEt is ethylbenzene, C8H10)", "note": "Its own record lists doubts.", "rev-vdW-DF2": -0.57, "r²SCAN+rVV10": -0.67, "optB88-vdW": -0.65, "RPBE": 0.63}, {"member": "CH2CHCHCH2*, 2 in the cell, or 1.8 a nm²", "note": "Its own record lists doubts. ", "rev-vdW-DF2": -0.51, "r²SCAN+rVV10": -0.63, "optB88-vdW": -0.61, "RPBE": 0.53}, {"member": "(Cp)*, 4 in the cell, or 2.3 a nm² (Cp is cyclopentadienyl, C5H5)", "note": "Its own record lists doubts.", "rev-vdW-DF2": -0.58, "r²SCAN+rVV10": -0.69, "optB88-vdW": -0.65, "RPBE": 0.79}, {"member": "(EtCp)*, 4 in the cell, or 2.3 a nm² (EtCp is ethylcyclopentadienyl, C7H9)", "note": "Its own record lists doubts.", "rev-vdW-DF2": -0.35, "r²SCAN+rVV10": -0.47, "optB88-vdW": -0.44, "RPBE": 1.03}, {"member": "acac*, 4 in the cell, or 2.3 a nm² (acac is acetylacetonate, C5H7O2)", "note": "Its own record lists doubts. ", "rev-vdW-DF2": -0.42, "r²SCAN+rVV10": -0.57, "optB88-vdW": -0.47, "RPBE": 0.94}, {"member": "CH2CHCH2*, 3 in the cell, or 2.7 a nm²", "note": "Its own record lists doubts.", "rev-vdW-DF2": -0.22, "r²SCAN+rVV10": -0.3, "optB88-vdW": -0.34, "RPBE": 0.93}, {"member": "(CH3)3CN*, 5 in the cell, or 2.9 a nm²", "note": "Its own record lists doubts.", "rev-vdW-DF2": -0.26, "r²SCAN+rVV10": -0.43, "optB88-vdW": -0.36, "RPBE": 1.47}, {"member": "PF3*, 4 in the cell, or 3.6 a nm²", "note": "Its own record lists doubts.", "rev-vdW-DF2": -0.95, "r²SCAN+rVV10": -1.12, "optB88-vdW": -1.04, "RPBE": 0.42}, {"member": "N(CH3)2*, 5 in the cell, or 4.5 a nm²", "note": "Its own record lists doubts. ", "rev-vdW-DF2": 0.09, "r²SCAN+rVV10": -0.06, "optB88-vdW": -0.02, "RPBE": 1.81}, {"member": "Br*, 6 in the cell, or 5.3 a nm²", "note": "Its own record lists doubts.", "rev-vdW-DF2": -0.32, "r²SCAN+rVV10": -0.42, "RPBE": 0.81}, {"member": "I*, 6 in the cell, or 5.3 a nm²", "note": "Its own record lists doubts.", "rev-vdW-DF2": -0.26, "r²SCAN+rVV10": -0.39, "optB88-vdW": -0.28, "RPBE": 1.04}, {"member": "Cl*, 9 in the cell, or 8.0 a nm²", "note": "Its own record lists doubts.", "rev-vdW-DF2": 0.21, "r²SCAN+rVV10": 0.11, "optB88-vdW": 0.18, "RPBE": 1.65}, {"member": "CO*, 12 in the cell, or 10.7 a nm²", "rev-vdW-DF2": 0.62, "r²SCAN+rVV10": 0.39, "optB88-vdW": 0.65, "RPBE": 2.69}, {"member": "F*, 12 in the cell, or 10.7 a nm²", "note": "Its own record lists doubts. ", "rev-vdW-DF2": -0.66, "r²SCAN+rVV10": -0.68, "optB88-vdW": -0.73}, {"member": "O*, 12 in the cell, or 10.7 a nm²", "note": "Its own record lists doubts. ", "rev-vdW-DF2": -0.63, "r²SCAN+rVV10": -0.76, "optB88-vdW": -0.68, "RPBE": 0.53}]}]}